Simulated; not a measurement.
{"formula": "YAu3Ga3", "space_group": "P2_1/m", "property": "relaxed structure and formation energy", "method": {"name": "r²SCAN", "program": "our DFT code", "known_error": "On alloys and other crystals with few anions or none in our tests, it missed measured formation enthalpies by 0.05 eV per atom and volumes by 1.5% on average. Its competing phases and elements may have used any of our builds. Put on one zero, their energies agreed within 0.13 meV per atom in nine of ten, but about one magnetic run in fifty ended in another state."}, "notes": ["A learned potential took the relaxation's first steps, and DFT finished it. No distortion of lower symmetry was looked for, except any that an order of spins or orbitals brings, so the crystal may be unstable against one.", "The values with spin–orbit coupling rest on a further run, with no atom moved. All the others leave it out. In our tests on six compounds, our DFT code and VASP differed by 0.01 eV per atom on average in the coupling's effect on the formation energy.", "The hull is built from a list of measured and predicted phases of these elements, in the same method. Most of those were relaxed by a learned potential and then loosely by DFT, which in a few left the potential's cell as it was.", "In our tests the cohesive energies of 22 transition metals missed by 0.4 eV per atom on average, and a compound carries its elements' errors in proportion.", "The states at the Fermi level are averaged over about 0.1 eV.", "A label such as Au1 counts that element's sites, in the structure's order.", "The formation energy is relative to hcp Y (ferromagnetic in r²SCAN, unlike the real metal; the moments lower that metal by about 40 meV per Y atom), fcc Au and α-Ga.", "Our list of phases has no other structure of this formula, so none was compared."], "structure": {"cell": {"a": 7.013, "b": 4.461, "c": 8.875, "beta": 107.64}, "sites": [["Y", "2e", 0.158, 0.25, 0.2934], ["Au", "2e", 0.0857, 0.25, 0.6203], ["Au", "2e", 0.6726, 0.25, 0.4373], ["Au", "2e", 0.741, 0.25, 0.9531], ["Ga", "2e", 0.1007, 0.25, 0.9131], ["Ga", "2e", 0.493, 0.25, 0.6626], ["Ga", "2e", 0.4981, 0.25, 0.1215]], "relaxed_in": "r²SCAN", "before_relaxation": {"source": "a calculated one from the Alexandria database", "space_group": "P2_1/m", "cell": {"a": 6.992, "b": 4.551, "c": 9.012, "beta": 107.74}, "sites": [["Y", "2e", 0.1572, 0.25, 0.2922], ["Au", "2e", 0.0862, 0.25, 0.6187], ["Au", "2e", 0.6691, 0.25, 0.4468], ["Au", "2e", 0.7458, 0.25, 0.9556], ["Ga", "2e", 0.1069, 0.25, 0.9117], ["Ga", "2e", 0.4888, 0.25, 0.6693], ["Ga", "2e", 0.5042, 0.25, 0.1253]]}}, "values": {"formation_energy_eV_per_atom": -0.531, "energy_above_hull_meV_per_atom": 8, "cohesive_energy_eV_per_atom": 3.8, "band_gap_eV": 0.0, "states_at_fermi_level_per_eV_per_atom": 0.38, "unenhanced_sommerfeld_coefficient_mJ_per_K2_per_mol_of_atoms": 0.9, "density_g_per_cm3": 11.16, "volume_Å3_per_atom": 18.9, "magnetic_order": "none", "formation_energy_with_spin_orbit_eV_per_atom": -0.552, "band_gap_with_spin_orbit_eV": 0.0, "states_at_fermi_level_with_spin_orbit_per_eV_per_atom": 0.37, "dimensions_of_bonding": 3, "is_polar": false, "nearest_neighbours_Å": {"Au–Ga": 2.55, "Y–Au": 3.05}, "neighbours": {"Y": "9 Au at 3.05 to 3.51 Å and 7 Ga at 3.10 to 3.40 Å", "Au1": "2 Ga at 2.57 and 2.77 Å, 5 Au (1 at 2.86, 2 at 2.94 and 2 at 3.07 Å) and 3 Y (2 at 3.05 and 1 at 3.09 Å)", "Au2": "4 Ga (2 at 2.55, 1 at 2.67 and 1 at 2.70 Å), 3 Au (1 at 2.86 and 2 at 2.94 Å) and 3 Y (2 at 3.22 and 1 at 3.44 Å)", "Au3": "7 Ga at 2.58 to 2.75 Å and 3 Y (2 at 3.35 and 1 at 3.51 Å)", "Ga1": "4 Au (1 at 2.57, 2 at 2.61 and 1 at 2.65 Å), 1 Ga at 2.84 Å and 3 Y (2 at 3.10 and 1 at 3.28 Å) [2 more Ga at 3.27 Å]", "Ga2": "5 Au at 2.55 to 2.77 Å, 2 Ga at 2.93 Å and 3 Y (2 at 3.25 and 1 at 3.40 Å)", "Ga3": "4 Au (1 at 2.58, 1 at 2.70 and 2 at 2.75 Å), 5 Ga (1 at 2.84, 2 at 2.93 and 2 at 3.11 Å) and 1 Y at 3.20 Å"}, "lowest_mixture_of_other_formulas": [{"formula": "YAu2Ga2", "space_group": "P4/nmm", "share_of_atoms": 0.714, "formation_energy_eV_per_atom": -0.667, "structure_is_from": "OQMD"}, {"formula": "AuGa", "space_group": "Pnma", "share_of_atoms": 0.286, "formation_energy_eV_per_atom": -0.219, "structure_is_from": "the Materials Project"}], "energy_above_that_mixture_meV_per_atom": 8}, "notes_on_the_results": {"notes": ["No lower state came from starting with parallel spins."]}, "run_times": {"relaxation_and_ground_state": ["The learned potential PET-MAD, first guess at the structure, which DFT may not use (14 atoms): 20 s on 4 vCPUs (Intel Xeon).", "Our DFT code, r²SCAN single point, 2 runs (14 atoms): 17 s (36 k-points, spin-polarised) and 18 s (120 k-points, light settings) on 4 vCPUs (AMD EPYC).", "Our DFT code, r²SCAN single point, 3 runs (14 atoms): from 6 s (120 k-points, spin-polarised, light settings) to 22 s (336 k-points) on 16 vCPUs (AMD EPYC), summing to 42 s.", "Our DFT code, r²SCAN relaxation, 2 runs (14 atoms): 23 s (140 k-points, 9 steps) and 31 s (336 k-points, 4 steps) on 16 vCPUs (AMD EPYC).", "Our DFT code, r²SCAN single point with band energies (14 atoms, 180 k-points, bands at 252 k-points): 30 s on 16 vCPUs (AMD EPYC).", "Our DFT code, r²SCAN single point with density of states (14 atoms, 72 k-points, 576-point k-mesh for the density of states): 20 s on 16 vCPUs (AMD EPYC).", "Our DFT code, r²SCAN+SOC single point with density of states (14 atoms, 72 k-points, 576-point k-mesh for the density of states): 65 s on 16 vCPUs (AMD EPYC).", "Together these used 60 vCPU-minutes."]}}